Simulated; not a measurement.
{"formula": "BaReO4", "space_group": "I4_1/a", "property": "refractive index and optical absorption", "method": {"name": "r²SCAN by independent particles, moved to HSE06's gap, without excitons, local fields, phonons or spin–orbit coupling", "program": "dft", "known_error": "We have no test on magnets, and in our tests on 54 other crystals with direct gaps over 1.2 eV, it missed the refractive index measured below the gap by 3% on average."}, "notes": ["Spin–orbit coupling, which is left out, may change the gap and this spectrum.", "The onsets share the error of HSE06's gap. In our one test on a magnet of a 4d or 5d metal HSE06's gap was about 2 eV wider than the measured one, and in 44 magnetic insulators of 3d metals it missed by 0.7 eV on average.", "The remaining notes are on the crystal's structure and ground state.", "The magnetic orders were compared without spin–orbit coupling, which is strong on Re, and can change which is lowest.", "r²SCAN can choose the wrong magnetic order, or give one to a crystal that really has none."], "caution": "Some of these results are doubtful; see the notes after them.", "structure": {"origin_choice": 2, "cell": {"a": 5.698, "c": 12.553}, "sites": [["Ba", "4a", 0, 0.25, 0.125], ["Re", "4b", 0, 0.25, 0.625], ["O", "16f", 0.1198, 0.0031, 0.693]], "relaxed_in": "r²SCAN", "starting_structure": "a calculated one, made by putting other elements into a structure from the Materials Project or the Crystallography Open Database and relaxing it with the learned potential PET-OMat"}, "values": {"refractive_index_at_long_wavelengths": 1.98, "electronic_permittivity": 3.94, "refractive_index_at_589_nm": 2.11, "refractive_index_at_589_nm_by_polarisation": {"across c": 2.24, "along c": 1.9}, "birefringence_at_long_wavelengths": 0.103, "birefringence_at_589_nm": 0.388, "abbe_number": null, "onset_of_direct_absorption_at_1_per_μm_eV": 2.04, "onset_above_band_gap_eV": 0.09, "onset_of_direct_absorption_at_10_per_μm_eV": 5.67, "direct_absorption_at_589_nm_per_μm": 4.9, "efficiency_of_an_ideal_solar_cell_0.5_μm_thick_by_direct_absorption_percent": 17.6}, "ground_state": {"method": "r²SCAN", "program": "dft", "energy_above_hull_meV_per_atom": 21, "magnetic_order": "antiferromagnetic"}, "notes_on_the_results": {"notes": ["Every transition is moved up by 1.16 eV, which makes the least direct gap 2.04 eV, as in HSE06. The band gap in HSE06 is 1.96 eV, and without phonons nothing is absorbed between the two.", "The transition across r²SCAN's least direct gap is weak: its Kane energy 2|p|²/m is 0.05 eV, as a mean over polarisations (0.00 across c and 0.15 along c). No transition at that point up to 3.0 eV higher has a mean Kane energy of 1 eV.", "The polarisations' onsets lie close together: their spread, from where one reaches 1 per μm to where all do, is 0.06 eV.", "Up to 9 eV, the mean ε₂, smoothed by 0.1 eV, has 5 peaks, of which the lowest in energy and the most prominent are 0.91 at 2.6 eV, 0.66 at 3.6 eV, 5.5 at 6.2 eV and 4.0 at 7.3 eV.", "Light of 589 nm lies above the direct gap, so the index there is the real part of a complex one, which we haven't tested and which can change fast with the wavelength. The mean index doesn't rise from 656 nm to 486, where it is 2.11 and 2.03, so it has no Abbe number.", "Sunlight (AM1.5G) offers 15.5 mA/cm² above the band gap of 1.96 eV, of which a film 500 nm thick on a mirror, with no reflection at its front, absorbs 11.6 by direct transitions. With only the radiative loss of a perfect absorber with that gap, a film's efficiency would be 17.6%. That is as uncertain as the absorption near the edge.", "The shift exceeds the gap that it corrects, so the strength of the absorption near the edge is uncertain. Where that absorption is strong, the index is uncertain too, even at long wavelengths. In a magnet one shift for all transitions is crude, and those within an ion's own shell, which colour many such crystals, are missing. If p, d or f levels of Re form a band edge, spin–orbit coupling mixes them, which can brighten a weak or forbidden transition, though not one that parity forbids.", "The order of its spins splits polarisations that the given structure makes alike, so the spread of the onsets is unsure, and the birefringence may owe something to that order.", "The remaining notes are on the crystal's structure and ground state.", "Without a U, the gap in r²SCAN of a compound with moments on an open d shell can be several times too narrow."]}, "run_times": {"this_property": ["HSE06 single point with band energies (24 atoms, 18 k-points, bands at 8 k-points, spin-polarised): 45 s on 16 vCPUs (Intel Xeon).", "r²SCAN single point with independent-particle optics (24 atoms, 128 k-points, 64-point k-mesh for the optics, 220 bands, k·p interpolation between the k-points, spin-polarised): 94 s on 16 vCPUs (Intel Xeon).", "r²SCAN single point with independent-particle optics (24 atoms, 128 k-points, 1 k-point for the optics, 73 empty bands, spin-polarised): 2.1 min on 16 vCPUs (Intel Xeon).", "Together these used 71 vCPU-minutes."]}}